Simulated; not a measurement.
{"formula": "RbAcSiSe4", "space_group": "P2_1/m", "property": "orbital make-up of the electronic states", "method": {"name": "r²SCAN+rVV10, with Löwdin's projections of the states", "program": "our DFT code", "known_error": "In our tests on 61 crystals, our DFT code and VASP agreed within 0.05 eV on a centre and 1 point on a share nine times in ten, but another choice of orbitals often changes a share by 10 to 60% of itself, and typically moves a centre by 0.1 eV, or by 0.3 for an early metal's d and 0.7 for a metal's p."}, "notes": ["Our DFT code projects the states on free atoms' orbitals, made orthogonal by Löwdin's method, and our own script averages over energy, so counts and shares are approximate.", "A shell's centre is the mean energy of the middle 80% of its filled states, over all its element's atoms, and its marks are the means around their 10% and 90% points. Its count includes its share of the bonds, so a formally empty shell has one too.", "Energies are from the valence-band top, and states are counted down to −12 eV, or −17 for Rb 4p, Ac 6d, Si 3p and Se 4p. A shell may have gaps between its marks, so its centre is a mean and needn't be a level. Weight in a distant band can pull a mark far out, and the centre too.", "The shares of the highest filled and the lowest empty state are means over any states that are degenerate with them. Those within 0.3 eV can differ, since a flatter band nearby can outweigh that state.", "The rest of the states lies in shells that aren't named, such as most elements' outer s, or in no orbital, as between the atoms. Most metals' empty p shells aren't projected on, so their neighbours' counts and shares take in part of that weight.", "The d shell of Ac is wide enough to take in part of the neighbours' states, so its weight in the filled states can be too high.", "The f shell of Ac is empty in the free atom, so its count is mixed in from other states, and its weight in the filled states depends much on the projection.", "These states are calculated without spin–orbit coupling, which would split Rb 4p and Se 4p.", "The remaining notes are on the crystal's structure and ground state.", "The gap in r²SCAN+rVV10 is typically 20 to 30% too narrow, by our tests."], "structure": {"cell": {"a": 6.895, "b": 7.01, "c": 9.367, "beta": 108.38}, "sites": [["Rb", "2e", 0.2202, 0.25, 0.4305], ["Ac", "2e", 0.2675, 0.25, 0.9501], ["Si", "2e", 0.7, 0.25, 0.8066], ["Se", "2e", 0.8792, 0.25, 0.0587], ["Se", "2e", 0.8969, 0.25, 0.6562], ["Se", "4f", 0.4875, 0.5054, 0.7646]], "relaxed_in": "r²SCAN+rVV10", "starting_structure": "a calculated one from the Alexandria database"}, "values": {"filled_shells": {"Rb 4p": {"electrons_per_atom": 6.0, "centre_eV": -10.37, "lower_mark_eV": -10.4, "upper_mark_eV": -10.3}, "Ac 6d": {"electrons_per_atom": 1.8, "centre_eV": null, "lower_mark_eV": null, "upper_mark_eV": -0.8}, "Ac 5f": {"electrons_per_atom": 0.4, "centre_eV": -1.88, "lower_mark_eV": -7.2, "upper_mark_eV": -0.5}, "Si 3p": {"electrons_per_atom": 2.3, "centre_eV": null, "lower_mark_eV": null, "upper_mark_eV": -2.8}, "Se 4p": {"electrons_per_atom": 4.6, "centre_eV": -1.8, "lower_mark_eV": -4.4, "upper_mark_eV": -0.5}}, "shares_within_0.3_eV_of_the_valence_band_top_percent": {"Se 4p": 91, "Ac 5f": 3, "Ac 6d": 2, "Si 3p": 1, "the rest": 3}, "shares_within_0.3_eV_of_the_conduction_band_bottom_percent": {"Ac 6d": 53, "Se 4p": 16, "Si 3p": 2, "Ac 5f": 2, "the rest": 28}, "shares_of_the_highest_filled_state_percent": {"Se 4p": 93, "Ac 6d": 2, "Ac 5f": 1, "the rest": 3}, "shares_of_the_lowest_empty_state_percent": {"Ac 6d": 44, "Se 4p": 18, "Ac 5f": 2, "Si 3p": 1, "the rest": 36}}, "ground_state": {"method": "r²SCAN+rVV10", "program": "our DFT code", "energy_above_hull_meV_per_atom": 0, "magnetic_order": "none"}, "notes_on_the_results": {"notes": ["Part of Ac 6d lies far down, among the s bands, which pull its lower mark down to −12.3 eV, and can pull its centre too, which comes out at −3.37 eV, so neither is given as a value.", "Part of Si 3p lies far down, among the s bands, which pull its lower mark down to −12.3 eV, and can pull its centre too, which comes out at −5.74 eV, so neither is given as a value.", "The highest energy at which Rb 4p holds most of the states is −10.28 eV, and the next band begins 3.45 eV above that."]}, "run_times": {"this_property": ["Our DFT code, r²SCAN+rVV10 single point with density of states (14 atoms, 48 k-points, 504-point k-mesh for the density of states): 89 s on 16 vCPUs (Intel Xeon)."]}}